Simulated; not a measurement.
{"formula": "KAc2(IO6)(O2)", "space_group": "P2/m", "property": "refractive index and optical absorption", "method": {"name": "r²SCAN by independent particles, moved to HSE06's gap, without excitons, local fields, phonons or spin–orbit coupling", "program": "dft", "known_error": "In our tests on 54 crystals with direct gaps over 1.2 eV, it missed the refractive index measured below the gap by 3% on average, while Abbe numbers were about a quarter too high, and absorption near the edge was often only half the measured."}, "notes": ["If p, d or f levels of I form a band edge, spin–orbit coupling mixes them, which can brighten a weak or forbidden transition, though not one that parity forbids, and can shrink the spread between polarisations.", "The onsets share the error of HSE06's gap. In our tests on 150 semiconductors to which it gave 1 to 4 eV, HSE06 missed the measured gap by 0.3 eV on average, and was up to about 1 eV too narrow in ionic ones.", "The remaining notes are on the crystal's structure and ground state.", "The gap in r²SCAN is typically 20 to 30% too narrow, by our tests."], "values": {"refractive_index_at_long_wavelengths": 1.89, "electronic_permittivity": 3.56, "refractive_index_at_589_nm": 1.92, "refractive_index_at_589_nm_by_polarisation": {"nearly perpendicular to the ab plane": 1.91, "at 6° from a": 1.92, "along b": 1.92}, "birefringence_at_long_wavelengths": 0.016, "birefringence_at_589_nm": 0.017, "abbe_number": 40, "onset_of_direct_absorption_at_1_per_μm_eV": 4.16, "onset_above_band_gap_eV": 0.4, "onset_of_direct_absorption_at_10_per_μm_eV": 5.35, "direct_absorption_at_589_nm_per_μm": 0, "efficiency_of_an_ideal_solar_cell_0.5_μm_thick_by_direct_absorption_percent": 0.0}, "structure": {"cell": {"a": 4.523, "b": 5.438, "c": 7.564, "beta": 105.12}, "sites": [["K", "1a", 0, 0, 0], ["Ac", "2n", 0.3819, 0.5, 0.7149], ["I", "1c", 0, 0, 0.5], ["O", "2m", 0.3181, 0, 0.7176], ["O", "2n", 0.162, 0.5, 0.998], ["O", "4o", 0.1803, 0.2575, 0.3967]], "relaxed_in": "r²SCAN", "starting_structure": "a calculated one from the Alexandria database"}, "ground_state": {"method": "r²SCAN", "program": "dft", "energy_above_hull_meV_per_atom": 34, "magnetic_order": "none"}, "notes_on_the_results": {"notes": ["Every transition is moved up by 1.12 eV, which makes the least direct gap 3.96 eV, as in HSE06. The band gap in HSE06 is 3.76 eV, and without phonons nothing is absorbed between the two.", "The transition across r²SCAN's least direct gap, at Γ, is forbidden or nearly so: its Kane energy 2|p|²/m is under 0.01 eV. The first transition at that point whose mean Kane energy is 1 eV or more lies 1.02 eV higher.", "Some polarisation reaches 1 per μm at 4.13 eV, and at 4.53 eV all of them do, a spread of 0.40 eV. The first polarisation lies at 35° from c and the last along b, 90° apart.", "Up to 11 eV, the mean ε₂, smoothed by 0.1 eV, has peaks of 1.1 at 6.4 eV and 7.0 at 10.8 eV."]}, "run_times": {"this_property": ["HSE06 single point with band energies (12 atoms, 60 k-points, bands at 8 k-points): 19 s on 16 vCPUs (AMD EPYC).", "r²SCAN single point with independent-particle optics, 2 runs (12 atoms, 90 k-points): 38 s (1 k-point for the optics, 44 empty bands) and 7.0 min (63 empty bands, k·p interpolation between the k-points) on 4 vCPUs (Intel Xeon).", "Together these used 35 vCPU-minutes."]}}